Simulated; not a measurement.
{"what": "The passage of one Hf atom through monolayer 1T-PtSe₂ with no defect.", "series": ["Metals through monolayer 1T-PtSe₂ with no defect (the metal changes)", "Hf through openings in monolayer 1T-PtSe₂ (the opening changes)", "Hf through sheets with no defect (the sheet changes)"], "method": "Plane-wave PAW DFT in our DFT code, with a smooth cutoff about 570 eV, Gaussian smearing of 0.01 eV, a dipole correction and a search for lower electronic states at each minimum and top. Structures, and every value that names no other method, are from r²SCAN+rVV10 on Γ alone, at its own lattice constant. The values of HSE06+rVV10, rev-vdW-DF2, RPBE are single points at those structures, and not their own minima or saddles. HSE06's rVV10 has our DFT code's own fitted damping. RPBE has no dispersion. Each value under energies includes the change that r²SCAN+rVV10 gave on a Γ-centred 3×3 k-mesh. The periodic cell is neutral, with one guest, and the sheet free-standing, with no substrate, metal film or field. Energies are static, with no zero-point or thermal terms, and with collinear spin and no spin–orbit coupling.", "search": "The learned potential PET-MAD-S 1.6 proposed the structures: it dropped the atom on up to ten spots of each face (or of one, where they're alike) and put it at 16 random places in the sheet, all within 2.4 Å of the cell's middle, and relaxed 6 ways through, of which 2 had their minima relaxed in DFT. The minima and tops given here were then relaxed in r²SCAN+rVV10, with every atom free and the cell fixed, the tops by a climbing elastic band. The atom was also dropped on any of the usual sites that those lacked, and straight over the potential's best landing, in r²SCAN+rVV10 itself. The path is the lowest over all those hops, which may be joined through copies by symmetry. Hops that looked far lower than the highest weren't climbed. No search was made for a path on which one of the sheet's atoms goes on in the guest's place, so a lower route may exist.", "lab_check": "The barriers are unchecked, as we found no measured one for a metal's passage through a known opening. Against related measurements, mostly on supported sheets or bulk crystals, r²SCAN+rVV10 missed two of our marks. Taking a top under the free atom's energy plus 0.3 eV as passable, it gave 4 of 5 reported outcomes (3 of them inferred with DFT's help), but not the only one that was blocked, Au at bilayer silica. For K on graphene it gave a binding 46% (0.46 eV) stronger, and a height just over 7% lower, than those on graphite, against marks of 25% and 7%. It met our marks on 6 bond lengths in graphene's holes (1.2% off on average; 4 are EXAFS fits of N-doped carbon powders) and on adatoms' sites and magnetism (5 of 6 right, but not Co's site).", "known_errors": "The search can miss a lower path or minimum. A second one, with other random starts and twice the effort, moved 5 of 58 random cases' barriers by over 0.1 eV: one down by 0.4 eV (53%), and four up by 8 to 14%. Another learned potential led DFT to a barrier over 0.1 eV lower in 2 of 27 (by 4 to 5%), and to such a deeper minimum in 1 of 28 (by 7% of its binding). Cells about twice as large moved 10 barriers by 0.05 eV on average (1.5% of their mean, but 45% of the smallest), and their binding energies by up to 7%, though the cases that depend most on the k-mesh weren't among them. In 4 cases VASP, on the same structures, differed by up to 0.02 eV in the barrier (at most 8%) and up to 0.13 eV in the binding energy (29% of that one).", "definitions": "A minimum counts if the guest has pulled none of the sheet's atoms from its place, or else only where no other was found. A landing is the lowest such one that an atom dropped from that side relaxed into, which can lie within the sheet, or at which the proposed paths stopped at over 1.8 Å from the middle on that side, if the way from there has the same top. A barrier is the path's top over that landing, so it leaves out the energy to get away again afterwards. The binding energy is the free atom's and the empty sheet's, less that of the deepest minimum that counts, which needn't lie on the path. A height is over the sheet's middle plane, as that lies about the atom. The solid metal is hcp Hf.", "doubts": ["Some of these results are doubtful; see the notes after them."], "empty_sheet": {"cell": "Pt16Se32", "unstrained_lattice_constant_A": 3.684, "faces_are_alike": true, "widest_straight_channel_radius_to_the_nuclei_A": 1.22, "cell_moment_muB": {"r²SCAN+rVV10": 0.0, "HSE06+rVV10": 0.0, "rev-vdW-DF2": 0.0, "RPBE": 0.0}, "highest_filled_and_lowest_empty_level_from_the_upper_vacuum_eV": {"r²SCAN+rVV10": [-5.87, -4.3], "HSE06+rVV10": [-6.06, -4.14]}}, "free_atom_moment_muB": {"r²SCAN+rVV10": 2.0, "HSE06+rVV10": 2.0, "rev-vdW-DF2": 2.0, "RPBE": 2.0}, "outcome": "In its deepest minimum the guest has taken the site of one Pt, which it has pushed 2.0 Å away. That minimum still counts, as that atom keeps at least half of its bonds.", "energies": {"barrier_from_above_eV": {"r²SCAN+rVV10": 1.5, "HSE06+rVV10": 1.63, "rev-vdW-DF2": 1.35, "RPBE": 1.49}, "binding_energy_eV": {"r²SCAN+rVV10": 7.87, "HSE06+rVV10": 7.85, "rev-vdW-DF2": 7.52, "RPBE": 6.9}, "top_over_the_free_atom_eV": {"r²SCAN+rVV10": -6.37, "HSE06+rVV10": -6.22, "rev-vdW-DF2": -6.17, "RPBE": -5.41}, "deepest_minimum_over_the_solid_metal_eV": {"r²SCAN+rVV10": -1.18}, "top_over_the_solid_metal_eV": {"r²SCAN+rVV10": 0.32}}, "agreement": {"barrier_from_above": "The 4 functionals span 0.28 eV (19% of r²SCAN+rVV10's value), and agree on the sign.", "binding_energy": "The 4 functionals span 0.97 eV (12% of r²SCAN+rVV10's value), and agree on the sign.", "top_over_the_free_atom": "The 4 functionals span 0.96 eV (15% of r²SCAN+rVV10's value), and agree on the sign."}, "rates": {"about": "log₁₀ of the passages a second of an atom at the upper landing, by Arrhenius's law with an assumed, and not calculated, attempt frequency of 10¹³ per second. It leaves out getting away on the far side, and the atom's leaving by easier ways.", "at_100_C": {"r²SCAN+rVV10": -7.3, "HSE06+rVV10": -9.0, "rev-vdW-DF2": -5.2, "RPBE": -7.1, "spread_in_decades": 3.8}, "at_400_C": {"r²SCAN+rVV10": 1.8, "HSE06+rVV10": 0.8, "rev-vdW-DF2": 2.9, "RPBE": 1.8, "spread_in_decades": 2.1}}, "landing_from_above": {"height_A": 0.31, "nearest_neighbours_A": {"Pt": [2.5], "Se": [2.56, 2.56, 2.61, 2.71]}, "guest_hirshfeld_moment_muB": 0.0, "guest_bader_charge_e": 2.05, "sheet_bonds_opened": ["Pt–Se from 2.51 to 3.09 Å", "Pt–Se from 2.51 to 3.55 Å", "Pt–Se from 2.51 to 4.50 Å", "Pt–Se from 2.51 to 4.50 Å"], "largest_move_of_a_sheet_atom_A": 2.04, "cell_moment_muB": {"r²SCAN+rVV10": 0.0, "HSE06+rVV10": 0.0, "rev-vdW-DF2": 0.0, "RPBE": 0.0}, "highest_filled_and_lowest_empty_level_from_the_upper_vacuum_eV": {"r²SCAN+rVV10": [-5.49, -4.54], "HSE06+rVV10": [-5.76, -4.38]}}, "top_of_the_path": {"height_A": -0.0, "nearest_neighbours_A": {"Pt": [2.49, 3.04, 3.09], "Se": [2.52, 2.55, 2.56, 2.9, 3.06]}, "guest_hirshfeld_moment_muB": 0.0, "guest_bader_charge_e": 1.98, "sheet_bonds_opened": ["Pt–Se from 2.51 to 3.83 Å", "Pt–Se from 2.51 to 3.69 Å", "Pt–Se from 2.51 to 4.70 Å", "Pt–Se from 2.51 to 4.12 Å"], "sheet_bonds_made": ["Pt–Pt from 3.68 to 2.55 Å", "Pt–Pt from 3.68 to 2.66 Å"], "largest_move_of_a_sheet_atom_A": 1.71, "cell_moment_muB": {"r²SCAN+rVV10": 0.0, "HSE06+rVV10": 0.0, "rev-vdW-DF2": 0.0, "RPBE": 0.0}, "highest_filled_and_lowest_empty_level_from_the_upper_vacuum_eV": {"r²SCAN+rVV10": [-5.24, -4.65], "HSE06+rVV10": [-5.47, -4.51]}, "energy_of_bending_the_sheet_alone_eV": 5.66}, "path": {"about": "From above to below, in r²SCAN+rVV10, without the finer mesh. Energies count from the landing from above, and the images' include the smearing's entropy.", "steps": [{"minimum_eV": 0.0, "height_A": 0.31, "nearest_neighbours_A": {"Pt": [2.5], "Se": [2.56, 2.56, 2.61, 2.71]}}, {"hop": "climbed", "top_eV": 1.24, "images_height_A": [0.31, 0.52, 0.51, 0.56, 0.32, -0.0, -0.18], "images_eV": [0.0, 0.47, 0.75, 0.67, 0.92, 1.24, 0.43], "images_cell_moment_muB": [0, 0, 0, 0, 0, 0, 0], "its_dips_relaxed": [{"minimum_eV": 0.62, "height_A": 0.61, "nearest_neighbours_A": {"Pt": [2.51, 3.16, 3.29], "Se": [2.54, 2.56, 2.56, 2.79]}}]}, {"minimum_eV": 0.43, "height_A": -0.18, "nearest_neighbours_A": {"Se": [2.53, 2.56, 2.68, 2.7, 2.8], "Pt": [2.62, 3.13]}}, {"hop": "climbed", "top_eV": 0.97, "images_height_A": [-0.18, -0.19, -0.34, -0.37, -0.21, -0.22], "images_eV": [0.43, 0.55, 0.97, 0.63, 0.43, 0.4], "images_cell_moment_muB": [0, 0, 0, 0, 0, 0]}, {"minimum_eV": 0.4, "height_A": -0.22, "nearest_neighbours_A": {"Pt": [2.52], "Se": [2.57, 2.58, 2.59, 2.82, 3.02]}}, {"hop": "climbed", "top_eV": 0.42, "images_height_A": [-0.22, -0.22, -0.23, -0.24, -0.3], "images_eV": [0.4, 0.42, 0.27, 0.05, 0.0], "images_cell_moment_muB": [0, 0, 0, 0, 0]}, {"minimum_eV": 0.0, "height_A": -0.31, "nearest_neighbours_A": {"Pt": [2.5], "Se": [2.56, 2.56, 2.61, 2.71]}}], "higher_paths_tops_eV": [2.02, 2.02]}, "structures": {"about": "Cartesian positions in Å, from r²SCAN+rVV10, of the guest and of 24 of the sheet's atoms about its way.", "cell": [[14.737, 0.0, 0.0], [-7.368, 12.763, 0.0], [0.0, 0.0, 17.0]], "empty": ["Pt -0.92 1.60 0.00", "Se 0.92 0.53 1.33", "Se -0.92 -0.53 -1.33", "Pt -2.76 4.79 0.00", "Se -0.92 3.72 1.33", "Se -2.76 2.66 -1.33", "Pt 0.92 -1.60 0.00", "Se 2.76 -2.66 1.33", "Se 0.92 -3.72 -1.33", "Pt 2.76 1.60 0.00", "Se 4.61 0.53 1.33", "Se 2.76 -0.53 -1.32", "Pt 0.92 4.79 0.00", "Se 2.76 3.72 1.33", "Se 0.92 2.66 -1.33", "Se -0.92 5.85 -1.33", "Pt 4.61 -1.60 0.00", "Se 4.61 2.66 -1.33", "Pt -4.61 1.60 0.00", "Se -2.76 0.53 1.33", "Se -4.61 -0.53 -1.33", "Se -4.61 3.72 1.33", "Pt -2.76 -1.60 0.00", "Se -0.92 -2.66 1.33"], "landing_from_above": ["Hf -2.43 -1.40 0.33", "Pt -0.91 1.61 0.11", "Se 0.95 0.55 1.43", "Se -0.74 -0.43 -1.41", "Pt -2.74 4.80 0.07", "Se -0.91 3.75 1.42", "Se -2.73 2.68 -1.26", "Pt 0.94 -1.59 0.11", "Se 2.79 -2.66 1.42", "Se 0.96 -3.70 -1.26", "Pt 2.77 1.60 0.06", "Se 4.63 0.55 1.37", "Se 2.74 -0.55 -1.24", "Pt 0.93 4.79 0.06", "Se 2.79 3.73 1.37", "Se 0.89 2.64 -1.24", "Se -0.90 5.85 -1.27", "Pt 4.61 -1.59 0.06", "Se 4.59 2.65 -1.31", "Pt -4.61 1.64 0.02", "Se -2.81 0.78 1.62", "Se -5.00 -0.24 -1.64", "Se -4.59 3.74 1.40", "Pt -3.38 -1.95 -1.92", "Se -0.73 -2.82 1.62"], "top_of_the_path": ["Hf -0.20 1.99 0.12", "Pt -2.42 0.89 0.41", "Se 1.19 0.49 1.64", "Se -0.85 -0.49 -1.24", "Pt -2.74 4.81 0.01", "Se -0.84 4.03 1.53", "Se -2.78 2.68 -1.37", "Pt 0.96 -1.56 0.11", "Se 2.81 -2.68 1.36", "Se 0.93 -3.61 -1.30", "Pt 2.81 1.63 -0.05", "Se 4.60 0.57 1.32", "Se 2.77 -0.53 -1.29", "Pt 0.98 4.84 -0.08", "Se 2.81 3.78 1.27", "Se 1.28 2.87 -1.71", "Se -0.91 5.88 -1.36", "Pt 4.62 -1.58 0.01", "Se 4.63 2.69 -1.41", "Pt -4.78 1.70 -0.15", "Se -2.23 -0.29 2.41", "Se -4.61 -0.52 -1.35", "Se -4.63 3.75 1.27", "Pt -2.75 -1.71 -0.04", "Se -0.92 -2.66 1.38"]}, "notes_on_the_results": {"doubts": ["The finer k-mesh moved r²SCAN+rVV10's barrier from 1.23 to 1.50 eV, so it probably depends on the cell's size too."]}, "run_times": ["relaxation with r²SCAN+rVV10 in our DFT code (3 atoms): 9 s on 8 vCPUs (AMD EPYC).", "starting structures, relaxed by the learned potential PET-MAD-S 1.6 (48 atoms): 30 s on 4 vCPUs (AMD EPYC).", "r²SCAN+rVV10 relaxations in our DFT code, with searches for lower electronic states, 14 runs (48 to 49 atoms): 60 to 956 s each on 16 vCPUs (AMD EPYC, Intel Xeon).", "a search for resting places and paths, by the learned potential PET-MAD-S 1.6 (49 atoms): 711 s on 8 vCPUs (AMD EPYC).", "r²SCAN+rVV10 climbing elastic band in our DFT code, with a search for lower electronic states at its top, 5 runs (49 atoms): 342 to 1,141 s each on 16 vCPUs (AMD EPYC).", "single points in our DFT code, with searches for lower electronic states, by r²SCAN+rVV10, rev-vdW-DF2, RPBE, 4 runs (1 to 49 atoms): 104 to 649 s each on 16 vCPUs (AMD EPYC).", "HSE06+rVV10 single point in our DFT code, started from r²SCAN+rVV10's, with searches for lower electronic states, 3 runs (1 to 49 atoms): 15 to 35 s each on one H200.", "single points in our DFT code, with searches for lower electronic states, by r²SCAN+rVV10 (48 atoms): 403 s on 16 vCPUs (AMD EPYC).", "HSE06+rVV10 single point in our DFT code, started from r²SCAN+rVV10's, with searches for lower electronic states (48 atoms): 31 s on one H100.", "r²SCAN+rVV10 relaxation of the solid metal in our DFT code (2 atoms): 32 s on 8 vCPUs (AMD EPYC)."]}